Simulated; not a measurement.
{"formula": "Ag2SnSiS4", "space_group": "Pmn2_1", "property": "band gap", "method": {"name": "HSE06, without phonons or spin–orbit coupling, but for the values that name the coupling", "program": "dft", "known_error": "In our tests on 80 compounds of Cu or Ag, HSE06 missed the measured gap by 0.35 eV on average, and was usually too narrow."}, "notes": ["HSE06's band edges were sought on its k-mesh, at points where the ground state's bands lie at or near their edges, and where its own levels pointed to a narrower gap. So a place that symmetry doesn't fix is usually taken from those bands, and is only rough.", "The change that spin–orbit coupling makes to the gap is from HSE06 made self-consistent with it.", "Coordinates of k are in the reciprocal axes of the conventional cell."], "values": {"band_gap_eV": 2.43, "gap_type": "indirect", "valence_top_at": "zone-boundary point k = (0.5, 0.5, 0)", "conduction_bottom_at": "near k = (0, 0.47, 0.39)", "least_direct_gap_eV": 2.71, "least_direct_gap_at": "zone-boundary point k = (0, 0.5, 0)", "band_gap_with_spin_orbit_eV": 2.39, "least_direct_gap_with_spin_orbit_eV": 2.69}, "structure": {"cell": {"a": 9.064, "b": 6.502, "c": 6.184}, "sites": [["Ag", "4b", 0.2521, 0.2034, 0], ["Sn", "2a", 0, 0.2665, 0.4628], ["Si", "2a", 0, 0.6645, 1.0016], ["S", "2a", 0, 0.3521, 0.8879], ["S", "2a", 0, 0.6562, 0.3525], ["S", "4b", 0.1954, 0.8149, 0.9045]], "relaxed_in": "r²SCAN", "starting_structure": "a calculated one from the Alexandria database"}, "ground_state": {"method": "r²SCAN", "program": "dft", "energy_above_hull_meV_per_atom": 11, "band_gap_eV": 1.99, "band_gap_with_spin_orbit_eV": 1.96, "magnetic_order": "none"}, "run_times": {"this_property": ["HSE06 single point with band energies, 2 runs (16 atoms): 35 s (18 k-points, bands at 5 k-points) and 67 s (36 k-points, bands at 11 k-points) on 16 vCPUs (AMD EPYC).", "HSE06+SOC single point with band energies (16 atoms, 18 k-points, bands at 5 k-points): 2.1 min on 32 vCPUs (AMD EPYC).", "Together these used 95 vCPU-minutes."]}}